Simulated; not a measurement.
{"formula": "RbAgSe4", "space_group": "P2_12_12_1", "property": "point defect", "of": {"defect": "I on Se's site", "site": ["Se", "4a", 0.1917, 0.8617, 0.1034]}, "method": {"name": "DD-RSH-CAM supercell at one k-point, with the atoms held where r²SCAN+rVV10 left them after a search in PBEsol, and corrected for its size", "program": "VASP 6.6.1, with our DFT code for the band gap and the permittivities, and pydefect 0.10.1 for the correction", "known_error": "Seventeen donors' levels were 0.19 eV from measured ones on average, but the six deeper than 0.1 eV were 0.4 off and the worst 1.7."}, "notes": ["Charges from +1 to −1 were calculated, in a supercell of 48 atoms whose images lie 10.6 Å apart. There, at one mean-value k-point, away from Γ, VASP relaxed 14 defect structures with PBEsol, and then, with r²SCAN+rVV10, the best at each charge that the defect held. A relaxation stops, often at its first step in the second functional, once it is predicted to gain under 4 meV more in the first or 8 meV in the second, and that gain is counted. One that runs out of steps may have up to 50 meV left. The size correction (after Kumagai and Oba) uses a static permittivity of 8.6 to 9.8 by axis. Of three sites it is on the one that is lowest at a charge of +1, by 0.47 and 0.87 eV in PBEsol. Its other charges were started only there, and on another site its levels may differ. Of the four sites that Se has, only three were calculated.", "Only the nearest neighbours are listed, so longer bonds may be left out.", "The remaining notes are on the crystal's structure and ground state.", "r²SCAN+rVV10 puts Cu's and Ag's filled d levels too high, so such a compound's gap is typically 0.6 to 1.1 eV too narrow, and can close."], "caution": "Some of these results are doubtful; see the notes after them.", "structure": {"cell": {"a": 5.765, "b": 8.852, "c": 13.274}, "sites": [["Rb", "4a", 0.1654, 0.055, 0.3388], ["Ag", "4a", 0.0353, 0.1349, 0.0661], ["Se", "4a", 0.0873, 0.5799, 0.9227], ["Se", "4a", 0.1301, 0.6825, 0.6153], ["Se", "4a", 0.135, 0.3626, 0.8168], ["Se", "4a", 0.1917, 0.8617, 0.1034]], "relaxed_in": "r²SCAN+rVV10", "starting_structure": "a measured one from the Crystallography Open Database"}, "values": {"host_band_gap_eV": 2.29, "stable_charges": [1, 0, -1], "transition_levels": [{"charges": "+1/0", "above_valence_band_eV": 0.94, "below_conduction_band_eV": 1.36}, {"charges": "0/-1", "above_valence_band_eV": 1.25, "below_conduction_band_eV": 1.05}]}, "ground_state": {"method": "r²SCAN+rVV10", "program": "our DFT code", "energy_above_hull_meV_per_atom": 0, "magnetic_order": "none"}, "notes_on_the_results": {"notes": ["VASP then ran DD-RSH-CAM on three of the defect's structures and on the perfect cell, with the atoms held. Those are the states that were stable in r²SCAN or might become so, and the hybrid hasn't tested any other charge. The valence-band top is the perfect cell's highest level, moved by r²SCAN's step from its k-point to the true top, and the gap of 2.3 eV is DD-RSH-CAM's by our DFT code. DD-RSH-CAM's share of exact exchange falls from 100% at short range to 15% at long range, which is the inverse of the crystal's electronic permittivity, and is half way between at 0.4 Å.", "As the Fermi level rises through the gap, the defect's charge goes from +1 to 0, then −1. (+1/0) lies 0.94 eV above the valence-band top and 1.36 eV below the conduction-band bottom. (0/−1) lies 1.25 eV above the valence-band top and 1.05 eV below the conduction-band bottom.", "Counting from the valence-band top, the study from r²SCAN+rVV10's energies, in HSE06's gap of 1.9 eV, has (+1/0) at 0.82 eV; (0/−1) at 1.02 eV. That puts (+1/0) 1.13 eV and (0/−1) 0.93 eV below HSE06's conduction-band bottom.", "At a charge of +1, it has 1 Ag at 2.92 Å, 3 Se at 2.95 to 3.49 Å and 1 Rb at 3.55 Å, where Se had 3 Se at 2.36 to 3.54 Å, 1 Ag at 2.63 Å and 1 Rb at 3.49 Å. At a charge of 0, with one unpaired electron and 43% of the atoms' spin on one Se, it has 1 Ag at 2.92 Å, 3 Se at 3.17 to 3.46 Å and 1 Rb at 3.51 Å, where Se had 3 Se at 2.36 to 3.54 Å, 1 Ag at 2.63 Å and 1 Rb at 3.49 Å. At a charge of −1, it has 1 Ag at 2.89 Å, 2 Se at 3.29 to 3.37 Å and 1 Rb at 3.39 Å, where Se had 1 Se at 2.36 Å, 1 Ag at 2.63 Å and 1 Rb at 3.49 Å, and lies 0.4 Å off the site, and one Se atom has moved 1.0 Å away from the defect's site.", "At a charge of −1, DD-RSH-CAM leaves a force of 1.2 eV/Å, net of any in the perfect cell, on an atom, so that state might gain up to some tenths of an eV by relaxing."]}, "run_times": {"this_property": ["Our DFT code, r²SCAN DFPT permittivity and Born charges with their ground state (24 atoms, 36 k-points, further k-points of its own for the field's response): 2.2 min on 16 vCPUs (AMD EPYC).", "Our DFT code, RPA@r²SCAN dielectric matrix at one q-point with its ground state (24 atoms, 2 k-points, 2,826 empty bands, 100 eV screening cutoff): 3.9 min on 16 vCPUs (AMD EPYC).", "Our DFT code, DD-RSH-CAM single point (24 atoms, 16 k-points): 4.1 min on 32 vCPUs (AMD EPYC).", "Our DFT code, DD-RSH-CAM's screened stand-in single point with band energies (24 atoms, 16 k-points, bands at 3 k-points): 5.9 min on 32 vCPUs (AMD EPYC).", "Our DFT code, r²SCAN single point (24 atoms, 16 k-points): 30 s on 4 vCPUs (AMD EPYC).", "Our DFT code, r²SCAN single point (24 atoms, 60 k-points): 22 s on 16 vCPUs (AMD EPYC).", "Our DFT code, r²SCAN single point with band energies, 2 runs (24 atoms, 16 k-points): 21 s (bands at 21 k-points) and 38 s (bands at 43 k-points) on 16 vCPUs (AMD EPYC).", "Our DFT code, r²SCAN single point with band energies, 2 runs (24 atoms): 36 s (16 k-points, bands at 6 k-points) and 49 s (32 k-points, bands at 4 k-points) on 4 vCPUs (AMD EPYC).", "Our DFT code, HSE06 single point with band energies (24 atoms, 16 k-points, bands at 3 k-points): 4.8 min on 32 vCPUs (AMD EPYC).", "Our DFT code, r²SCAN DFPT Γ-point phonons, permittivity and Born charges with their ground state (24 atoms, 36 k-points, further k-points of its own for the field's response): 6.9 min on 16 vCPUs (AMD EPYC).", "pydefect, finite-size charge corrections, 15 runs: 2 s each on 4 vCPUs, summing to 30 s.", "Its runs, timed or not, include those on the perfect crystal, and the semilocal search for the defect's structures."]}}